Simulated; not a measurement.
{"formula": "MnPd12Au5", "space_group": "C2/m", "property": "electric field gradients and quadrupole couplings", "method": {"name": "r²SCAN", "program": "dft", "known_error": "In our tests on 74 crystals, none a known magnet or with a U, 83 quadrupole couplings lay typically 10% from the measured ones, but small ones can be far off, and in four salts with nearly degenerate d orbitals Fe's Mössbauer splittings were mostly 1.6 to 3 times too large."}, "notes": ["Spin–orbit coupling is left out, which can move the gradients at and beside Au. In our tests it moved some heavy elements' by next to nothing, and Bi's in Bi₂Se₃ by over half.", "The gradients are those of the magnetic state, whose order, uneven filling of the orbitals or slight distortion can give a site a gradient or an asymmetry that the structure's symmetry forbids. An NQR line leaves out the hyperfine field of that order, which would split it.", "The remaining notes are on the crystal's structure and ground state.", "r²SCAN can give a metal moments that are too large, or that the real one lacks, and can choose the wrong order."], "caution": "Some of these results are doubtful; see the notes after them.", "values": {"sites": null}, "structure": {"cell": {"a": 14.565, "b": 8.418, "c": 4.862, "beta": 109.38}, "sites": [["Mn", "2a", 0, 0, 0], ["Pd", "4g", 0, 0.3283, 0], ["Pd", "4h", 0, 0.1644, 0.5], ["Pd", "8j", 0.164, 0.1653, 0.9966], ["Pd", "8j", 0.1671, 0.3318, 0.5015], ["Au", "2d", 0, 0.5, 0.5], ["Au", "4i", 0.1646, 0, 0.4927], ["Au", "4i", 0.333, 0, 0.998]], "relaxed_in": "r²SCAN", "starting_structure": "a guess, made by putting other elements into another crystal's structure, and relaxing or resizing it with learned potentials"}, "ground_state": {"method": "r²SCAN", "program": "dft", "energy_above_hull_meV_per_atom": 7, "magnetic_order": "ferromagnetic"}, "notes_on_the_results": {"notes": ["The gradients are for atoms at rest. Vzz is the tensor's principal value of largest size, in 10²¹ V/m², and η its asymmetry. C_Q is the size of eQVzz/h, for ¹⁹⁷Au, which has spin 3/2 and Q = +547 mb (Stone, IAEA, INDC(NDS)-0833, 2021). A site's number counts its element's sites in the structure's order. None is given as a value, since a gradient at Au didn't settle.", "At Au1, Vzz = −1.64 at 15° to its shortest bond (to Au) and η = 0.06, so ¹⁹⁷Au has C_Q = 21.7 MHz and its NQR line at 10.8 MHz. A coarser mesh of k-points changes it by 17%.", "At Au2, Vzz = +4.26 along its bonds to Au and Mn and η = 0.29, so ¹⁹⁷Au has C_Q = 56.4 MHz and its NQR line at 28.6 MHz. A coarser mesh of k-points changes it by 10%.", "The gradient at Au3 didn't settle, since its Vzz of about −1.17 changes by 0.34 on a coarser mesh of k-points.", "By Löwdin's projections, Au1's d orbitals hold 9.71 electrons, and dxy + dx²−y² − (dxz + dyz)/2 − dz² is 0.00, with z along the axis of Vzz; Au2's d orbitals hold 9.70 electrons, and dxy + dx²−y² − (dxz + dyz)/2 − dz² is +0.01, with z along the axis of Vzz. These counts move charge from anions to cations, so they compare only between sites with like neighbours, and to about 0.03 electron. A positive imbalance makes Vzz more positive, but uneven p orbitals, which aren't counted, often outweigh it.", "Vzz at other sites: Mn +0.45, Pd1 −0.83, Pd2 +1.99, Pd3 +1.65, Pd4 +1.27 (with η = 0.83, so of unsure sign). Vzz at Pd1 and Pd4 is unsure, since it changes much with the k-points.", "At another element's site that isn't called unsure, a coarser mesh of k-points may change the gradient by up to a quarter, or by 0.04 × 10²¹ V/m² where it is small."]}, "run_times": {"this_property": ["r²SCAN single point with electric field gradients, 2 runs (18 atoms, spin-polarised, 800 eV cutoff): 5.4 min (324 k-points) and 30 min (704 k-points) on 16 vCPUs.", "r²SCAN single point (18 atoms, 768 k-points, spin-polarised): 8.2 min on 16 vCPUs (Intel Xeon).", "Together these used 12 vCPU-hours."]}}